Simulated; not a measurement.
{"formula": "Li4OsH6", "space_group": "R-3c", "property": "refractive index and optical absorption", "method": {"name": "r²SCAN by independent particles, moved to HSE06's gap, without excitons, local fields, phonons or spin–orbit coupling", "program": "dft", "known_error": "In our tests on 54 crystals with direct gaps over 1.2 eV, it missed the refractive index measured below the gap by 3% on average, while Abbe numbers were about a quarter too high, and absorption near the edge was often only half the measured."}, "notes": ["If p, d or f levels of Os form a band edge, spin–orbit coupling mixes them, which can brighten a weak or forbidden transition, though not one that parity forbids.", "If this gap lies between the filled and the empty d levels of Os, excitations within that shell can absorb light far below it.", "The onsets share the error of HSE06's gap. In our tests on 13 compounds of Ru, Rh or Os without moments, to which it gave under 2.3 eV, HSE06's gap was always wider than the measured one, by 0.35 eV on average.", "The remaining notes are on the crystal's structure and ground state.", "The gap in r²SCAN is typically 20 to 30% too narrow, by our tests.", "With spin–orbit coupling a gap in r²SCAN is usually too narrow, so it needn't be nearer the real one than the gap without."], "caution": "Some of these results are doubtful; see the notes after them.", "structure": {"cell": {"a": 8.201, "c": 10.082}, "sites": [["Li", "6a", 0, 0, 0.25], ["Li", "18e", 0.4022, 0, 0.25], ["Os", "6b", 0, 0, 0], ["H", "36f", 0.0461, 0.1892, 0.4015]], "relaxed_in": "r²SCAN", "starting_structure": "a calculated one from the Materials Project"}, "values": {"refractive_index_at_long_wavelengths": 1.98, "electronic_permittivity": 3.94, "refractive_index_at_589_nm": 2.04, "refractive_index_at_589_nm_by_polarisation": {"across c": 2.03, "along c": 2.05}, "birefringence_at_long_wavelengths": 0.016, "birefringence_at_589_nm": 0.02, "abbe_number": 25, "onset_of_direct_absorption_at_1_per_μm_eV": 4.28, "onset_above_band_gap_eV": 0.27, "onset_of_direct_absorption_at_10_per_μm_eV": 4.68, "direct_absorption_at_589_nm_per_μm": 0, "efficiency_of_an_ideal_solar_cell_0.5_μm_thick_by_direct_absorption_percent": 0.0}, "ground_state": {"method": "r²SCAN", "program": "dft", "energy_above_hull_meV_per_atom": 0, "magnetic_order": "none"}, "notes_on_the_results": {"notes": ["Every transition is moved up by 0.83 eV, which makes the least direct gap 4.01 eV, as in HSE06. That is also its band gap.", "The transition across r²SCAN's least direct gap, at Γ, is forbidden or nearly so: its Kane energy 2|p|²/m is under 0.01 eV. The first transition at that point whose mean Kane energy is 1 eV or more lies 1.30 eV higher.", "The polarisations' onsets lie close together: their spread, from where one reaches 1 per μm to where all do, is 0.01 eV.", "Up to 11 eV, the mean ε₂, smoothed, has peaks of 1.5 at 5.0 eV, 8.3 at 6.6 eV, 5.3 at 9.3 eV and 3.9 at 10.5 eV.", "Spin–orbit coupling, which is left out, narrows the least direct gap by 0.31 eV, and may move the onsets by as much."]}, "run_times": {"this_property": ["HSE06 single point (22 atoms, 32 k-points): 6 s on 16 vCPUs (AMD EPYC).", "r²SCAN single point with independent-particle optics, 2 runs (22 atoms, 108 k-points): 10 s (1 k-point for the optics, 41 empty bands) and 7.5 min (61 empty bands) on 4 vCPUs (AMD EPYC).", "Together these used 32 vCPU-minutes."]}}